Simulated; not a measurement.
{"formula": "Ba2GaGeN", "space_group": "P2_1/m", "property": "point defect", "of": {"defect": "Si on Ga's site"}, "method": {"name": "r²SCAN+rVV10 supercell at one k-point, searched from several starting structures in PBEsol, relaxed in VASP, given its energies by single points in our DFT code, corrected for its size, and set against HSE06's band edges", "program": "VASP 6.6.1 for the supercells' structures, with our DFT code for their energies, our DFT code for the band edges and the permittivity, and pydefect 0.10.1 for the correction", "known_error": "Twenty donors' levels were 0.15 eV from measured ones on average, but the seven deeper than 0.1 eV were 0.4 off and the worst 1.4; formation energies were 0.5 eV off for Schottky and Frenkel pairs, nearly all in halides, and a like calculation of neutral oxygen vacancies was 0.8 eV off; those tests had no host whose gap r²SCAN closes. All those tests but the oxygen vacancies' had VASP's energies for the supercells, and not our DFT code's. The cells weren't relaxed again in our DFT code, which would usually change the energies only slightly."}, "notes": ["Charges from +1 to −1 were calculated, in a supercell of 50 atoms whose images lie 10.6 Å apart. There, at one mean-value k-point, away from Γ, VASP relaxed nine defect structures with PBEsol, and then, with r²SCAN+rVV10, the best at each charge that the defect held. A relaxation stops, often at its first step in the second functional, once it is predicted to gain under 4 meV more in the first or 8 meV in the second, and that gain is counted. One that runs out of steps may have up to 50 meV left. The size correction (after Kumagai and Oba) uses a static permittivity of 16 to 39 by axis, from our DFT code's perturbation theory with r²SCAN. That functional gives this crystal a direct gap of only 0.51 eV, so the permittivity is a rough one, from a coarse k-mesh that avoids the points of high symmetry.", "N₂ is taken as no richer than at 1000 K and 1 bar, and all else is at 0 K.", "Only the nearest neighbours are listed, so longer bonds may be left out."], "caution": "Some of these results are doubtful; see the notes after them.", "structure": {"cell": {"a": 7.246, "b": 4.184, "c": 9.265, "beta": 108.86}, "sites": [["Ba", "2e", 0.1887, 0.25, 0.3819], ["Ba", "2e", 0.2033, 0.25, 0.9609], ["Ga", "2e", 0.5398, 0.25, 0.754], ["Ge", "2e", 0.6575, 0.25, 0.297], ["N", "2e", 0.8146, 0.25, 0.8281]], "relaxed_in": "r²SCAN+rVV10", "starting_structure": "a measured one from the Crystallography Open Database"}, "values": {"host_band_gap_eV": 0.38, "stable_charges": [1, 0], "further_charges_may_be_stable": true, "transition_levels": [{"charges": "+1/0", "above_valence_band_eV": 0.37, "below_conduction_band_eV": 0.01, "kind": "shallow donor"}], "formation_energy_with_fermi_level_at_valence_band_top_eV": {"+1": 1.37, "0": 1.74}, "formation_energy_with_fermi_level_in_mid_gap_eV": 1.56, "growth_for_these_energies": {"favours_the_defect": "most", "chemical_potentials_from_elements_at_0_K_eV": {"Si": -2.77, "Ga": -0.69}, "in_equilibrium_with": ["solid Ba₃Ga₂Ge₂ (structure by analogy)", "solid Ba₃Ge₂ (structure by analogy)", "solid BaSiN₂ from the Materials Project"]}}, "ground_state": {"method": "r²SCAN+rVV10", "program": "our DFT code", "energy_above_hull_meV_per_atom": 0, "magnetic_order": "none"}, "notes_on_the_results": {"notes": ["Aligned by the mean electrostatic potential, HSE06's valence-band top lies 0.18 eV below r²SCAN+rVV10's, and its conduction-band bottom 0.17 eV above r²SCAN+rVV10's, whose gap is 0.03 eV with the supercell's settings. Since its bands meet or nearly do, r²SCAN+rVV10's edges needn't be the same states as HSE06's, so whatever rests on them is rough. Unless it is said below, a deep level stays put while those edges move, so its depth changes by that edge's shift.", "The formation energies and levels are from single points in our DFT code with r²SCAN+rVV10, at the same k-point, on the structures that VASP relaxed: the perfect cell's and the defect's at a charge of +1. The elements' energies are our DFT code's too, as the chemical potentials are. The structures, the spins, the orbitals that decide which states count and the band masses are VASP's. So are r²SCAN's own gap and band edges above.", "The level (+1/0) is shallow: no deeper state of its electron was found by a search that began in PBEsol, and a hydrogen-like model with a calculated band mass of 0.46 free-electron masses binds it by under 0.01 eV.", "At a charge of +1, it has 1 N at 1.69 Å and 2 Ge at 2.43 Å, where Ga had 1 N at 1.89 Å and 2 Ge at 2.49 Å.", "At a charge of −1 the extra electrons spread widely from each of the search's usual starting structures that settled in PBEsol, whose conduction band lies too low. So three distorted starting structures were relaxed again at a k-point where that band lies 0.33 eV higher. None gave a settled structure with those electrons localised in the gap. A DX centre isn't ruled out.", "The remaining notes are on the crystal's structure and ground state.", "In r²SCAN+rVV10, a gap as narrow as this crystal's is often half the real one, or less."]}, "run_times": {"this_property": ["Our DFT code, r²SCAN single point, 2 runs (10 atoms): 8 s (36 k-points) and 14 s (144 k-points) on 4 vCPUs (AMD EPYC).", "Our DFT code, r²SCAN single point with band energies (10 atoms, 96 k-points, bands at 160 k-points): 14 s on 16 vCPUs (AMD EPYC).", "Our DFT code, r²SCAN single point with band energies, 2 runs (10 atoms, 96 k-points): 13 s (bands at 15 k-points) and 14 s (bands at 22 k-points) on 4 vCPUs (AMD EPYC).", "Our DFT code, HSE06 single point with band energies, 4 runs (10 atoms, 70 k-points): from 3.0 min (bands at 2 k-points) to 6.0 min (bands at 14 k-points) on 16 vCPUs (AMD EPYC), summing to 18 min.", "Our DFT code, r²SCAN single point with band energies (10 atoms, 72 k-points, bands at 4 k-points): 13 s on 4 vCPUs (AMD EPYC).", "Our DFT code, r²SCAN DFPT permittivity and Born charges with their ground state (10 atoms, 36 k-points): 2.1 min on 16 vCPUs (AMD EPYC).", "Our DFT code, r²SCAN DFPT Γ-point phonons with their ground state (10 atoms, 36 k-points): 7.4 min on 16 vCPUs (AMD EPYC).", "pydefect, finite-size charge corrections, 8 runs: 2 s each on 4 vCPUs (AMD EPYC), summing to 16 s.", "Our DFT code, r²SCAN+rVV10 single point, 2 runs (50 atoms, 1 k-point): 58 s and 63 s (charged cell) on 4 vCPUs (Intel Xeon).", "Our DFT code, r²SCAN+rVV10 single point with band energies (10 atoms, 72 k-points, bands at 4 k-points): 21 s on 4 vCPUs (Intel Xeon).", "Its runs, timed or not, include those on the perfect crystal, and any on an element, but not those behind its hull of competing phases."]}}